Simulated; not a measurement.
{"formula": "Sm3DyHo4", "space_group": "Pmn2_1", "property": "relaxed structure and formation energy", "method": {"name": "r²SCAN", "program": "our DFT code", "known_error": "On compounds of trivalent lanthanides with 4f in the core in our tests, it missed measured volumes by 1.5% and five formation enthalpies by 0.1 eV per atom on average. Its competing phases and elements may have used any of our builds. Put on one zero, their energies agreed within 0.13 meV per atom in nine of ten, but about one magnetic run in fifty ended in another state."}, "notes": ["A learned potential took the relaxation's first steps, and DFT finished it. No distortion of lower symmetry was looked for, except any that an order of spins or orbitals brings, so the crystal may be unstable against one.", "The hull is built from a list of measured and predicted phases of these elements, in the same method. Most of those were relaxed by a learned potential and then loosely by DFT, which in a few left the potential's cell as it was.", "The states at the Fermi level are averaged over about 0.1 eV.", "A label such as Sm1 counts that element's sites, in the structure's order.", "Our list of phases has no other structure of this formula, so none was compared.", "Sm, Dy and Ho are calculated as trivalent, with their 4f electrons held in the core, so those moments and levels are left out. Their PAW files are pslibrary's, regenerated with an added f projector that was set by agreement with VASP."], "caution": "Some of these results are doubtful; see the notes after them.", "structure": {"cell": {"a": 11.573, "b": 7.259, "c": 6.284}, "sites": [["Sm", "2a", 0, 0.1276, 0], ["Sm", "4b", 0.2493, 0.1277, 0.3383], ["Dy", "2a", 0, 0.871, 0.5016], ["Ho", "2a", 0, 0.3782, 0.5069], ["Ho", "2a", 0, 0.6219, 0.0046], ["Ho", "4b", 0.2487, 0.622, 0.3358]], "relaxed_in": "r²SCAN", "before_relaxation": {"source": "a calculated one from the Alexandria database", "space_group": "Pmn2_1", "cell": {"a": 11.353, "b": 7.283, "c": 6.29}, "sites": [["Sm", "2a", 0, 0.1267, 0], ["Sm", "4b", 0.2499, 0.1266, 0.3339], ["Dy", "2a", 0, 0.8721, 0.4997], ["Ho", "2a", 0, 0.3771, 0.5007], ["Ho", "2a", 0, 0.6225, 0.0005], ["Ho", "4b", 0.249, 0.6229, 0.3334]]}}, "values": {"formation_energy_eV_per_atom": 0.012, "energy_above_hull_meV_per_atom": 13, "band_gap_eV": 0.0, "states_at_fermi_level_per_eV_per_atom": 0.95, "unenhanced_sommerfeld_coefficient_mJ_per_K2_per_mol_of_atoms": 2.23, "density_g_per_cm3": 8.01, "volume_Å3_per_atom": 32.99, "magnetic_order_without_4f_moments": "ferromagnetic", "kind_of_order_is_decided_in_this_method": false, "net_moment_without_4f_moments_μB_per_formula_unit": 4.62, "dimensions_of_bonding": 3, "is_polar": true, "nearest_neighbours_Å": {"Ho–Ho": 3.55, "Dy–Ho": 3.56, "Sm–Ho": 3.57}, "neighbours": {"Sm1": "6 Ho (2 at 3.58, 2 at 3.59 and 2 at 3.67 Å), 4 Sm (2 at 3.58 and 2 at 3.59 Å) and 2 Dy at 3.64 and 3.66 Å [anticuboctahedron]", "Sm2": "6 Ho at 3.57 to 3.67 Å, 4 Sm (1 at 3.58, 1 at 3.59 and 2 at 3.65 Å) and 2 Dy at 3.58 and 3.59 Å [anticuboctahedron]", "Dy": "6 Ho at 3.56 to 3.68 Å and 6 Sm at 3.58 to 3.66 Å [anticuboctahedron]", "Ho1": "6 Ho at 3.55 to 3.62 Å, 4 Sm (2 at 3.57, 1 at 3.59 and 1 at 3.67 Å) and 2 Dy at 3.58 and 3.68 Å [anticuboctahedron]", "Ho2": "6 Ho at 3.55 to 3.62 Å, 4 Sm (2 at 3.58, 1 at 3.59 and 1 at 3.67 Å) and 2 Dy at 3.61 and 3.64 Å [anticuboctahedron]", "Ho3": "6 Ho (2 at 3.55, 2 at 3.57 and 2 at 3.61 Å), 1 Dy at 3.56 Å and 5 Sm at 3.58 to 3.67 Å [anticuboctahedron]"}, "lowest_mixture_of_other_formulas": [{"formula": "SmHo2", "space_group": "R-3m", "share_of_atoms": 0.688, "formation_energy_eV_per_atom": -0.001, "structure_is_from": "OQMD"}, {"formula": "Dy3Ho", "space_group": "P6_3/mmc", "share_of_atoms": 0.167, "formation_energy_eV_per_atom": -0.001, "structure_is_by_analogy": true}, {"formula": "Sm", "share_of_atoms": 0.146}], "energy_above_that_mixture_meV_per_atom": 13}, "notes_on_the_results": {"notes": ["Its only moments lie outside the 4f shells of Sm, Dy and Ho. The real crystal's order would be set by the 4f moments, which are left out.", "The formation energy is relative to rhombohedral Sm (with weak antiferromagnetic 5d moments in r²SCAN; another order or stacking of that metal may lie slightly lower), hcp Dy (with weak ferromagnetic 5d moments in r²SCAN; another order or stacking of that metal may lie slightly lower) and hcp Ho (with weak ferromagnetic 5d moments in r²SCAN; another order or stacking of that metal may lie slightly lower).", "Formation energies here have false steps from one lanthanide to the next. The energy above the hull mostly cancels these steps. These calculations overstate the lanthanides' contraction.", "The magnetic order is undecided, since the lowest states are too close to rank with confidence. DFT often gives a metal weak moments, outside its 4f shells, that the real one lacks, so this one's may not be real. In the real crystal, ordered 4f spins can induce such weak moments, and set their order.", "Its lanthanide's own metal may have a lower magnetic order or stacking than we have counted, which could raise the energy above the hull slightly."]}, "run_times": {"relaxation_and_ground_state": ["The learned potential PET-OMat, first guess at the structure, which DFT may not use (16 atoms): 17 s on 4 vCPUs (AMD EPYC).", "Our DFT code, r²SCAN single point, 2 runs (16 atoms): 29 s (72 k-points, light settings) and 2.7 min (16 k-points, spin-polarised) on 4 vCPUs (Intel Xeon).", "Our DFT code, r²SCAN single point, 47 runs (spin-polarised): from 18 s (16 atoms, 72 k-points, light settings) to 5.5 min (16 atoms, 180 k-points) on 16 vCPUs, summing to 62 min.", "Our DFT code, r²SCAN relaxation, 4 runs (16 atoms, 90 k-points, spin-polarised): from 47 s (5 steps) to 2.9 min (4 steps) on 16 vCPUs (AMD EPYC), summing to 8.5 min.", "Our DFT code, r²SCAN single point, 3 runs (spin-polarised, light settings): from 2.3 min (16 atoms, 72 k-points) to 5.0 min (32 atoms, 36 k-points) on 16 vCPUs (AMD EPYC), summing to 10 min.", "Our DFT code, r²SCAN single point with band energies (16 atoms, 180 k-points, bands at 120 k-points, spin-polarised): 1.9 min on 16 vCPUs (AMD EPYC).", "Together these used 22 vCPU-hours."]}}